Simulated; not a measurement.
{"formula": "In3GaSn2", "space_group": "Cmmm", "property": "optical response and colour of a metal", "method": {"name": "r²SCAN", "program": "dft", "known_error": "In our tests on 21 metals, its reflectance near 633 nm missed the measured one by 4 percentage points in the median, but by 19 to 28 in copper, TiN and AuAl₂, and in an earlier test by 38 in VN."}, "notes": ["The spectrum is that of independent particles, without local fields or spin–orbit coupling. The free electrons' damping isn't calculated, but taken as 0.1 eV. The transitions between bands are smeared by 0.1 eV, and their lifetimes, which would smooth peaks and dips, are left out.", "A reflectance is a flat surface's at normal incidence, and the colour is that of its mirror reflection in daylight. They and ε are means over polarisations. The film is free-standing and has that mean ε, and the sunlight is AM1.5G. The sphere is far smaller than the wavelength, and a value for a range is a mean over photon energy.", "The lowest plasmon is taken as the first energy at which ε₁ rises through zero with an ε₂ under 2, or under 5 if that zero is sharp. The strongest peak of energy loss can lie far higher. Over 8 eV ε₁ often grazes zero, so the plasmon can be many eV wide, and another zero could have counted. Its energy hasn't been tested against measurement.", "The remaining notes are on the crystal's structure and ground state.", "r²SCAN puts grey tin, the reference for Sn, about 0.1 eV per atom too far below white tin, the metal (against the real difference in Mehl et al., arXiv:2010.07168). So a metal's formation energy can be about 0.1 eV too high for each Sn atom, as our fit to measured intermetallics also finds, with a wide scatter. That changes its energy above the hull only where elemental Sn is a competing phase."], "caution": "The crystal's structure or ground state is in some doubt; see the notes after the results.", "values": {"unscreened_plasma_energy_of_free_electrons_eV": 7.67, "least_unscreened_plasma_energy_over_polarisations_eV": 4.89, "polarisation_of_plasmon_and_onset": "along a", "lowest_plasmon_eV": 11.98, "interband_onset_eV": null, "reflectance_percent": {"450 nm": 83, "550 nm": 83, "633 nm": 82, "650 nm": 82}, "permittivity_at_633_nm": {"ε1": -33, "ε2": 29}, "interband_ε2": {"0.5 eV": 111, "0.75 eV": 74, "1 eV": 47, "1.25 eV": 43, "1.5 eV": 46, "2 eV": 27, "3 eV": 9.2, "5 eV": 1.9}, "plasmonic_quality_−ε1/ε2_at_633_nm": 1.1, "colour_CIELAB": {"L*": 93, "a*": 0, "b*": 0, "C*": 0}, "sunlight_absorbed_by_an_opaque_piece_percent": 18, "daylight_through_a_10_nm_film_percent": 12, "width_of_hyperbolic_range_eV": 0.0, "absorption_of_a_small_sphere_in_water_um2_per_um3": {"400 to 700 nm": 5.7, "700 to 1350 nm": 1.9}, "mean_interband_ε2_from_800_to_2500_nm": 60}, "structure": {"cell": {"a": 3.682, "b": 19.52, "c": 4.462}, "sites": [["In", "2a", 0, 0, 0], ["In", "4i", 0, 0.3138, 0], ["Ga", "2c", 0.5, 0, 0.5], ["Sn", "4j", 0, 0.1238, 0.5]], "relaxed_in": "r²SCAN", "starting_structure": "a calculated one from the Alexandria database"}, "ground_state": {"method": "r²SCAN", "program": "dft", "energy_above_hull_meV_per_atom": 106, "magnetic_order": "none"}, "notes_on_the_results": {"notes": ["The free electrons' plasma energy is 7.67 eV (10.2 along a, 4.9 along b and 7.0 along c). The plasmon is given for light polarised along a, where the crystal conducts best. With the transitions between bands, the lowest plasmon lies at 11.98 eV, where that polarisation's ε₁ rises through zero and ε₂, with the free electrons' part, is 0.15.", "For light polarised along a, the ε₂ of the transitions between bands is already over 1 at 0.3 eV, the lowest energy that is looked at, so no onset is given. But it falls under 1 higher up. Counting only energies below 5 eV, it stays there longest from 4.75 eV, and that stretch lasts up to 20 eV, as far as is looked. A clear window, in which it stays under 1 just above the plasmon, is looked for only where the plasmon lies under 5 eV.", "At 633 nm, by axis, ε is −44 + 14i along a, −22 + 44i along b and −33 + 29i along c. Depending on the polarisation, it reflects 91% along a, 75% along b and 81% along c, a contrast of 17 points by the unrounded values.", "The absorption of a small sphere of it in water has no strong, clear peak between 0.5 and 5 eV, but rises to 79 μm² per μm³ by 5 eV. The sphere's plasmon needs ε₁ near −3.5 and a small ε₂.", "From 1.07 eV to 1.39 eV, ε₁ is negative for one polarisation and positive for another. But to count as hyperbolic it has to be larger in size than ε₂ in both, and no such range is 0.05 eV wide. Within that stretch it comes nearest at 1.24 eV, where ε is −84 + 37i along a, 5.5 + 58i along b and −31 + 44i along c.", "The remaining notes are on the crystal's structure and ground state.", "The crystal's relaxation moved far from the starting structure."]}, "run_times": {"this_property": ["r²SCAN single point with independent-particle optics (6 atoms, 400 k-points, 88 bands, k·p interpolation between the k-points): 96 s on 4 vCPUs (AMD EPYC)."]}}